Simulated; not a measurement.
{"formula": "Ca4Sb2S", "space_group": "I4/mmm", "property": "electric field gradients and quadrupole couplings", "method": {"name": "r²SCAN+rVV10", "program": "dft", "known_error": "In our tests on 74 crystals, 83 quadrupole couplings of various elements lay typically 10% from the measured ones, and within 25% four times in five, though small ones can be far off."}, "notes": ["The gradients are for atoms at rest. Vzz is the tensor's principal value of largest size. A coupling is the size of eQVzz/h, for the isotope's tabulated quadrupole moment Q (Stone, IAEA, INDC(NDS)-0833, 2021). A site's number counts its element's sites in the structure's order.", "Spin–orbit coupling is left out, which can move the gradients at and beside Sb. In our tests it moved some heavy elements' by next to nothing, and Bi's in Bi₂Se₃ by over half.", "The remaining notes are on the crystal's structure and ground state.", "Without spin–orbit coupling, a narrow gap in r²SCAN+rVV10 of a compound of Sb, Te, Hg or Tl can be too wide as well as too narrow.", "With spin–orbit coupling a gap in r²SCAN+rVV10 is usually too narrow, so it needn't be nearer the real one than the gap without."], "structure": {"cell": {"a": 5.121, "c": 16.317}, "sites": [["Ca", "4c", 0, 0.5, 0], ["Ca", "4e", 0, 0, 0.1755], ["Sb", "4e", 0, 0, 0.3651], ["S", "2a", 0, 0, 0]], "relaxed_in": "r²SCAN+rVV10", "starting_structure": "a calculated one from the Alexandria database"}, "values": {"sites": {"Ca1": {"Vzz_1e21_V_per_m2": -5.35, "asymmetry": 0.14, "isotope": "43Ca", "quadrupole_coupling_size_MHz": 5.27, "highest_NQR_line_MHz": 1.13}, "Ca2": {"Vzz_1e21_V_per_m2": -3.7, "asymmetry": 0.0, "isotope": "43Ca", "quadrupole_coupling_size_MHz": 3.65, "highest_NQR_line_MHz": 0.783}, "Sb": {"Vzz_1e21_V_per_m2": -11.6, "asymmetry": 0.0, "Vzz_axis": "along c (towards a neighbouring Ca)", "isotope": "121Sb", "quadrupole_coupling_size_MHz": 152, "highest_NQR_line_MHz": 45.7}, "S": {"Vzz_1e21_V_per_m2": 4.33, "asymmetry": 0.0, "isotope": "33S", "quadrupole_coupling_size_MHz": 7.27, "highest_NQR_line_MHz": 3.63}}}, "ground_state": {"method": "r²SCAN+rVV10", "program": "dft", "energy_above_hull_meV_per_atom": 96, "magnetic_order": "none"}, "notes_on_the_results": {"notes": ["By Löwdin's projections, Sb's p orbital along the axis of Vzz holds 1.47 electrons, and the two across it 1.43 each on average. These counts move charge from anions to cations, so they compare only between sites with like neighbours, and to about 0.03 electron. In our tests an imbalance of under 0.2 electron followed the gradient poorly.", "The remaining notes are on the crystal's structure and ground state.", "Another structure of this formula, one from the Materials Project in space group I-42d, lies 28 meV per atom below the crystal."]}, "run_times": {"this_property": ["r²SCAN+rVV10 single point with electric field gradients (7 atoms, 200 k-points): 14 s on 4 vCPUs (AMD EPYC).", "r²SCAN+rVV10 single point (7 atoms, 200 k-points): 15 s on 4 vCPUs (AMD EPYC).", "Together these used 1.9 vCPU-minutes."]}}